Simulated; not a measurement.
{"formula": "C8H7CoNO5", "space_group": "P-1", "property": "Bader charges", "method": {"name": "r²SCAN+rVV10, with Bader's analysis of the density", "program": "our DFT code", "known_error": "In our tests on over 100 crystals, our DFT code's and VASP's mean charges of an element differed by 0.01 e in the median, and by about 0.3 e at most, in perchlorates, where our DFT code's match a calculation with all the electrons."}, "notes": ["Sites are numbered by element in the order of the structure's list, and are given only where an element's atoms differ by 0.05 e or more.", "A Bader charge is not an oxidation state: in a salt it's usually smaller, and in an alloy it also counts how the atoms share the space.", "Our own script averages the atoms' charges, and gives any maximum of the density on a bond between two like atoms of a non-metal or metalloid to those atoms.", "The remaining notes are on the crystal's structure and ground state.", "Without a U, the gap in r²SCAN+rVV10 of a compound with moments on an open d shell can be several times too narrow.", "r²SCAN+rVV10 can choose the wrong magnetic order, or give one to a crystal that really has none."], "values": {"mean_charges_e": {"N": -1.2, "H": 0.35, "Co": 1.41, "C": 0.46, "O": -1.26}, "charges_of_unlike_sites_e": {"H1": 0.47, "H2": 0.42, "H3": 0.1, "H4": 0.63, "H5": 0.65, "H6": 0.08, "H7": 0.09, "C1": 1.68, "C2": -0.02, "C3": 1.65, "C4": 0.0, "C5": 0.37, "C6": -0.01, "C7": -0.01, "C8": 0.0}, "mean_basin_volumes_Å3": {"N": 11.9, "H": 4.0, "Co": 9.8, "C": 8.7, "O": 15.8}}, "structure": {"cell": {"a": 6.412, "b": 6.974, "c": 9.641, "alpha": 107.5, "beta": 94.97, "gamma": 98.2}, "sites": [["N", "2i", 0.1369, 0.2596, 0.2061], ["H", "2i", 0.0342, 0.2132, 0.11], ["H", "2i", 0.0807, 0.37, 0.2808], ["H", "2i", 0.0839, 0.4875, 0.8789], ["H", "2i", 0.1853, 0.8587, 0.5559], ["H", "2i", 0.3366, 0.9765, 0.705], ["H", "2i", 0.3087, 0.1198, 0.9626], ["H", "2i", 0.4233, 0.5585, 0.3951], ["Co", "2i", 0.1072, 0.0125, 0.2982], ["C", "2i", 0.1679, 0.2884, 0.6094], ["C", "2i", 0.2433, 0.5403, 0.8616], ["C", "2i", 0.2871, 0.8117, 0.1014], ["C", "2i", 0.3151, 0.4483, 0.73], ["C", "2i", 0.3428, 0.3328, 0.1813], ["C", "2i", 0.3773, 0.6984, 0.9712], ["C", "2i", 0.4141, 0.2412, 0.0485], ["C", "2i", 0.478, 0.4874, 0.2918], ["O", "2i", 0.0233, 0.762, 0.3691], ["O", "2i", 0.0889, 0.8181, 0.0848], ["O", "2i", 0.1938, 0.8973, 0.6626], ["O", "2i", 0.24, 0.2141, 0.4913], ["O", "2i", 0.3967, 0.9081, 0.2245]], "relaxed_in": "r²SCAN+rVV10", "starting_structure": "a measured one from the Crystallography Open Database"}, "ground_state": {"method": "r²SCAN+rVV10", "program": "our DFT code", "energy_above_hull_meV_per_atom": 143, "magnetic_order": "antiferromagnetic"}, "run_times": {"this_property": ["Our DFT code, r²SCAN+rVV10 single point with Bader charges (44 atoms, 120 k-points, spin-polarised): 3.6 min on 16 vCPUs (AMD EPYC)."]}}